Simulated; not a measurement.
{"formula": "TiCo4Zn3", "space_group": "I4/mmm", "property": "plasma frequency and Fermi velocity", "method": {"name": "r²SCAN", "program": "The DFT code and BoltzTraP2 26.3.1", "known_error": "In our tests on 28 metals, its plasma frequencies missed the measured ones by 13% in the median and were mostly too high, most of all in the magnets Fe and FeSn, at 1.7 and 2.6 times the measured."}, "notes": ["These are the figures of the magnetic order that is given, and can change much with that order.", "The remaining notes are on the crystal's structure and ground state.", "r²SCAN puts the magnetic metals Cr, Fe and Co too low in energy beside many of their compounds, so one that has been made can seem unstable, most of all where that element is among its competing phases.", "r²SCAN can give a metal moments that are too large, or that the real one lacks, and can choose the wrong order."], "caution": "Some of these results are doubtful; see the notes after them.", "structure": {"cell": {"a": 4.116, "c": 11.433}, "sites": [["Ti", "2a", 0, 0, 0], ["Co", "8g", 0, 0.5, 0.1268], ["Zn", "2b", 0, 0, 0.5], ["Zn", "4e", 0, 0, 0.2518]], "relaxed_in": "r²SCAN", "starting_structure": "a calculated one from the Alexandria database"}, "values": {"plasma_frequency_eV": null, "rms_fermi_velocity_1e5_m_per_s": null, "resistivity_times_mean_free_path_1e-16_ohm_m2": null}, "ground_state": {"method": "r²SCAN", "program": "dft", "energy_above_hull_meV_per_atom": 72, "magnetic_order": "antiferromagnetic"}, "notes_on_the_results": {"notes": ["The sums over the Fermi surface are at 300 K, without spin–orbit coupling, averaged over magnetic domains. The plasma frequency is Drude's, unscreened. All electrons are taken to have one mean free path λ, which isn't calculated. Correlations that make electrons heavier are left out. The figures below failed a check, so they are only a guide, and aren't given as values.", "The plasma frequency is 2.89 eV in the ab plane and 2.03 along c, with a root mean square of 2.64. The root-mean-square velocity is 2.59 × 10⁵ m/s. On their own k-mesh, these sums have 0.48 states per eV and atom at the Fermi level.", "The resistivity times λ is 17.6 × 10⁻¹⁶ Ω m² in the ab plane and 29.6 along c, with a harmonic mean of 20.4.", "These figures fail our check of the slopes at some points, where the interpolated ones are about 11% too steep.", "The remaining notes are on the crystal's structure and ground state.", "In its magnetic order, a distortion strains the crystal by up to 2.1%, which is averaged out in the structure that is given."]}, "run_times": {"this_property": ["r²SCAN single point with band energies, 41 runs (16 atoms, 432 k-points, spin-polarised): from 96 s (bands at 444 k-points) to 16 min (bands at 320 k-points) on 16 vCPUs, summing to 3.7 h.", "BoltzTraP2, band interpolation and Boltzmann transport, 4 runs (16 atoms, 16 bands): from 7 s (83 irreducible k-points) to 14 s (1,248 irreducible k-points) on 4 vCPUs (AMD EPYC), summing to 38 s.", "BoltzTraP2, band interpolation and Boltzmann transport, 2 runs (16 atoms, 16 bands): 45 s (3,546 irreducible k-points) and 5.4 min (9,708 irreducible k-points) on 32 vCPUs.", "Together these used 62 vCPU-hours."]}}